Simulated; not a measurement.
{"formula": "Ba3U2PuO9", "space_group": "C2/m", "property": "electric field gradients and quadrupole couplings", "method": {"name": "r²SCAN+U (U = 1 eV on uranium and 1 eV on Pu)", "program": "dft", "known_error": "In our tests on 74 crystals, none a known magnet or with a U, 83 quadrupole couplings lay typically 10% from the measured ones, but small ones can be far off, and in four salts with nearly degenerate d orbitals Fe's Mössbauer splittings were mostly 1.6 to 3 times too large."}, "notes": ["The gradients are for atoms at rest. Vzz is the tensor's principal value of largest size. A coupling is the size of eQVzz/h, for the isotope's tabulated quadrupole moment Q (Stone, IAEA, INDC(NDS)-0833, 2021). A site's number counts its element's sites in the structure's order.", "Spin–orbit coupling is left out, which can move the gradients at and beside U and Pu. In our tests it moved some heavy elements' by next to nothing, and Bi's in Bi₂Se₃ by over half.", "The gradients are those of the magnetic state, whose order, uneven filling of the orbitals or slight distortion can give a site a gradient or an asymmetry that the structure's symmetry forbids. Where it makes a site's atoms differ, the largest is given. An NQR line leaves out the hyperfine field of that order, which would split it.", "The remaining notes are on the crystal's structure and ground state.", "The ground state's moments on uranium and plutonium are the spins alone, without the orbital moments that spin–orbit coupling brings. The real moments on uranium and plutonium, and their order, may be quite different, or they may vanish.", "The ground state's two gaps alone don't show whether spin–orbit coupling has inverted the bands.", "In our tests on UO₂, CeO₂ and CeF₃, the gap in r²SCAN+U was about 1 to 3 eV too narrow (against the measured gaps in Chen and Kaltsoyannis, J. Phys. Chem. C 126, 11426, 2022; Lukens et al., Chemical Science, 2023; and Itoh et al., Journal of Luminescence, 2009).", "r²SCAN+U can choose the wrong magnetic order, or give one to a crystal that really has none."], "caution": "The crystal's structure or ground state is in some doubt; see the notes after the results.", "values": {"sites": {"Ba1": {"Vzz_1e21_V_per_m2": -20.7, "asymmetry": 0.27, "isotope": "137Ba", "quadrupole_coupling_size_MHz": 118, "highest_NQR_line_MHz": 59.9}, "Ba2": {"Vzz_1e21_V_per_m2": 3.25, "asymmetry": 0.66, "isotope": "137Ba", "quadrupole_coupling_size_MHz": 18.5, "highest_NQR_line_MHz": 9.92}, "U": {"Vzz_1e21_V_per_m2": null}, "Pu": {"Vzz_1e21_V_per_m2": null}, "O1": {"Vzz_1e21_V_per_m2": -1.95, "asymmetry": 0.45, "Vzz_axis": "at 24° to its shortest bond (to U)", "isotope": "17O", "quadrupole_coupling_size_MHz": 1.21, "highest_NQR_line_MHz": 0.349}, "O2": {"Vzz_1e21_V_per_m2": 1.39, "asymmetry": 0.36, "Vzz_axis": "at 87° to its shortest bond (to U)", "isotope": "17O", "quadrupole_coupling_size_MHz": 0.858, "highest_NQR_line_MHz": 0.251}, "O3": {"Vzz_1e21_V_per_m2": 1.62, "asymmetry": 0.72, "Vzz_axis": "along b", "isotope": "17O", "quadrupole_coupling_size_MHz": 1.0, "highest_NQR_line_MHz": 0.278}, "O4": {"Vzz_1e21_V_per_m2": -1.99, "asymmetry": 0.12, "Vzz_axis": "along its bonds to Pu and U", "isotope": "17O", "quadrupole_coupling_size_MHz": 1.23, "highest_NQR_line_MHz": 0.369}}}, "structure": {"cell": {"a": 10.889, "b": 6.237, "c": 7.724, "beta": 90.22}, "sites": [["Ba", "2a", 0, 0, 0], ["Ba", "4i", 0.3278, 0, 0.3326], ["U", "4i", 0.3265, 0, 0.8295], ["Pu", "2c", 0, 0, 0.5], ["O", "2b", 0, 0.5, 0], ["O", "4e", 0.25, 0.25, 0], ["O", "4i", 0.1425, 0, 0.7174], ["O", "8j", 0.1184, 0.2554, 0.3526]], "relaxed_in": "r²SCAN+U (U = 1 eV on uranium and 1 eV on Pu)", "starting_structure": "a calculated one from the Alexandria database"}, "ground_state": {"method": "r²SCAN+U", "program": "dft", "energy_above_hull_meV_per_atom": 52, "magnetic_order": "ferromagnetic", "kind_of_order_is_decided_in_this_method": false}, "notes_on_the_results": {"notes": ["In 10²¹ V/m², Vzz comes out as −8.41 (asymmetry 0.16) at U and +25.5 (asymmetry 0.42) at Pu. That isn't given as a value, since the f shell may be partly filled, and this calculation can't be relied on for which of its orbitals are filled.", "By Löwdin's projections, O1's p orbital along the axis of Vzz holds 1.61 electrons, and the two across it 1.63 each on average; O3's p orbital along the axis of Vzz holds 1.63 electrons, and the two across it 1.62 each on average; O4's p orbital along the axis of Vzz holds 1.61 electrons, and the two across it 1.63 each on average. These counts move charge from anions to cations, so they compare only between sites with like neighbours, and to about 0.03 electron. In our tests an imbalance of under 0.2 electron followed the gradient poorly.", "The remaining notes are on the crystal's structure and ground state.", "The crystal's relaxation moved far from the starting structure.", "The crystal's relaxation began in space group P-3m1 with 15 atoms in the primitive cell, and didn't keep that symmetry.", "The magnetic order is undecided, since the lowest states are too close to rank with confidence.", "The electrons with a U may settle in several states, and this is the lowest that a search found in this cell. An order of f orbitals can distort a crystal far more here than it really does."]}, "run_times": {"this_property": ["r²SCAN+U single point with electric field gradients (15 atoms, 144 k-points, spin-polarised): 50 s on 16 vCPUs (Intel Xeon).", "r²SCAN+U single point (15 atoms, 144 k-points, spin-polarised): 79 s on 16 vCPUs (Intel Xeon).", "Together these used 34 vCPU-minutes."]}}